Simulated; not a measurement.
{"formula": "Ge2SiSe6", "space_group": "C2/c", "property": "spin–orbit splittings at the band edges", "method": {"name": "r²SCAN with spin–orbit coupling", "program": "dft", "known_error": "In our tests on 11 semiconductors with no atom heavier than tellurium, r²SCAN's split-off energies were typically 5% under the measured ones (in Carrier and Wei, arXiv:cond-mat/0403409), while its gaps are usually too narrow, and its spin splittings have had only one test against measurement (Sakano et al., arXiv:1205.3005)."}, "notes": ["The bands, and so the gap, were made self-consistent with spin–orbit coupling, with no atom moved.", "The crystal has an inversion, which with time reversal keeps every level twofold, so no band's spins are split.", "Coordinates of k are in the reciprocal axes of the conventional cell.", "The remaining notes are on the crystal's structure and ground state.", "The gap in r²SCAN+rVV10 is typically 20 to 30% too narrow, by our tests."], "values": {"r²SCAN_gap_without_the_coupling_eV": 1.42, "r²SCAN_gap_with_the_coupling_eV": 1.42, "valence_top_at": "zone-boundary point k = (0, 1, 0)", "conduction_bottom_at": "zone-boundary point k = (0, 1, 0)", "valence_spin_splitting_meV": 0, "valence_spin_splitting_coefficient_α_eV_Å": 0, "conduction_spin_splitting_meV": 0, "conduction_spin_splitting_coefficient_α_eV_Å": 0}, "structure": {"cell": {"a": 13.059, "b": 13.3, "c": 6.125, "beta": 115.54}, "sites": [["Ge", "8f", 0.2129, 0.0855, 0.3694], ["Si", "4e", 0, 0.301, 0.25], ["Se", "8f", 0.0974, 0.4013, 0.5819], ["Se", "8f", 0.1134, 0.2216, 0.1092], ["Se", "8f", 0.1529, 0.0737, 0.6799]], "relaxed_in": "r²SCAN+rVV10", "starting_structure": "a calculated one from the Alexandria database"}, "ground_state": {"method": "r²SCAN+rVV10", "program": "dft", "energy_above_hull_meV_per_atom": 51, "magnetic_order": "none"}, "notes_on_the_results": {"notes": ["Without the coupling, neither edge is a threefold level that lies clear of the other bands, so no split-off energy is given."]}, "run_times": {"this_property": ["r²SCAN single point (18 atoms, 24 k-points): 14 s on 4 vCPUs (AMD EPYC).", "r²SCAN single point (18 atoms, 90 k-points): 16 s on 16 vCPUs (AMD EPYC).", "r²SCAN single point with band energies, 2 runs (18 atoms, 24 k-points): 13 s (bands at 32 k-points) and 14 s (bands at 69 k-points) on 16 vCPUs (AMD EPYC).", "r²SCAN single point with band energies (18 atoms, 24 k-points, bands at 10 k-points): 27 s on 4 vCPUs (AMD EPYC).", "r²SCAN+SOC single point with band energies (18 atoms, 24 k-points, with a search for the band edges over many further k-points): 24 s on 16 vCPUs (AMD EPYC).", "Together these used 21 vCPU-minutes."]}}